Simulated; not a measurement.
{"formula": "Y2RhSi2", "space_group": "C2/m", "property": "surface energy and work function", "of": {"face": "(0 1 0)", "termination": "Y2RhSi2, with Y2RhSi2 at 2.10 Å beneath it as cut"}, "method": {"name": "r²SCAN on a slab", "program": "dft", "known_error": "In our r²SCAN tests on four faces of Fe and Ni, work functions were 0.25 to 1.0 eV too low, and Fe's mean surface energy matched measurement; other magnets' are untested."}, "notes": ["The slab was started in the crystal's magnetic order, and no other was tried at the face.", "The surface stress is rough: in our test on one face of a metal, it went from 0.8 to 1.9 N/m with the mesh and the thickness.", "The cut breaks 21.4 Y–Si (2.89 to 3.09 Å), 8.6 Y–Rh (3.07 to 3.33 Å), 6.4 Y–Y (3.62 to 3.66 Å), 4.3 Rh–Si (2.42 Å) and 2.1 Rh–Rh (3.07 Å) bonds per nm², for the two new faces together.", "The slab is bare and stoichiometric. A learned potential (PET-OMat) chose its cut and starting positions, from which r²SCAN relaxed it. A reconstruction may have been missed, and no other thickness was tried.", "The remaining notes are on the crystal's structure and ground state.", "r²SCAN can give a metal moments that are too large, or that the real one lacks, and can choose the wrong order."], "structure": {"cell": {"a": 10.627, "b": 4.199, "c": 10.063, "beta": 119.04}, "sites": [["Y", "4i", 0.0031, 0, 0.1776], ["Y", "4i", 0.1861, 0, 0.6043], ["Rh", "4i", 0.2714, 0, 0.1205], ["Si", "4i", 0.3576, 0, 0.9352], ["Si", "4i", 0.4943, 0, 0.6231]], "relaxed_in": "r²SCAN", "starting_structure": "a calculated one from the Materials Project", "slab": {"atoms": 50, "thickness_A": 10.5, "surface_cell": {"a": 10.06, "b": 10.51, "gamma": 62.2}}}, "values": {"surface_energy_J_per_m2": 1.79, "work_function_eV": 3.73, "tensile_surface_stress_averaged_over_directions_N_per_m": 1.4, "outer_atoms_move_out_from_slab_middle_A": {"Y": -0.04, "Rh": -0.21, "Si": 0.0}}, "ground_state": {"method": "r²SCAN", "program": "dft", "energy_above_hull_meV_per_atom": 0, "magnetic_order": "ferromagnetic"}, "run_times": {"this_property": ["The learned potential PET-OMat, first guess at the structure, which DFT may not use (10 atoms): 13 s on 4 vCPUs (AMD EPYC).", "The learned potential PET-OMat, screening and relaxations of candidate slabs, 3 runs (at most 96 atoms): from 25 s (1 face) to 3.3 min (14 faces) on 16 vCPUs (AMD EPYC), summing to 4.2 min.", "r²SCAN relaxation in a fixed cell, 3 runs (spin-polarised, cell with vacuum): from 53 s (20 atoms, 36 k-points, 5 steps) to 2.8 min (50 atoms, 16 k-points, 6 steps) on 16 vCPUs (AMD EPYC), summing to 4.7 min.", "r²SCAN single point, 6 runs (spin-polarised): from 49 s (20 atoms, 169 k-points, cell with vacuum) to 4.7 min (50 atoms, 36 k-points, cell with vacuum) on 16 vCPUs (AMD EPYC), summing to 12 min.", "Together these used 5.6 vCPU-hours.", "These runs were for 3 cuts of its faces together."]}}